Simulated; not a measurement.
{"formula": "C4H6NiO6", "space_group": "P2_1/c", "property": "one free layer's structure and bands, and the energy to peel it off the crystal", "method": {"name": "r²SCAN+U+rVV10 (U = 2.4 eV on Ni), with HSE06 for the gap that is marked so", "program": "dft", "known_error": "Layers with moments or a Hubbard U are all but untested against measurement, and in our tests of r²SCAN+rVV10 on others its exfoliation energies lay within the wide scatter of measurements for three crystals and 35% under the one measurement for a fourth, the gaps of 11 monolayers were on average a fifth narrower than tunnelling spectra give on a substrate (which itself narrows them), and the ionisation energies of three dichalcogenides were within 0.15 eV of the usual values on a substrate, so that with the narrow gaps their affinities came out 0.4 to 0.6 eV too large, while wide-gap BN's ionisation energy was 1.5 eV too small. Those tests were all without HSE06."}, "notes": ["Energies are for each Å² that the layer has in the crystal.", "The layers touch through hydrogen atoms and may be held by hydrogen bonds, which hold none of the crystals in our tests.", "X lies along the layer's a, and Y along its b.", "The layer's gap and levels depend on the Hubbard U, and on the program: in our tests on three such layers, two programs' gaps differed by 0.03 to 0.5 eV.", "The layer's values leave out spin–orbit coupling.", "The free layer keeps the order of spins that it has within the crystal, and no other was tried.", "The shortest contact between the crystal's layers is H–O.", "The layer was relaxed with about 14 Å of vacuum between its images, keeping its symmetry, and wasn't tested for distortions or unstable vibrations.", "The space group and the ground state are the bulk crystal's, as are the sizes of the errors in the later notes, though their warnings about the method hold for the layer too.", "The remaining notes are on the crystal's structure and ground state.", "In our tests on oxides of divalent Mn or Ni, the gap in r²SCAN with a U was mostly too narrow, by up to 1.8 eV.", "r²SCAN+U+rVV10 can choose the wrong magnetic order, or give one to a crystal that really has none."], "caution": "Some of these results are doubtful; see the notes after them.", "structure": {"free_layer": {"layer_group_in_its_standard_setting": "p2_1/b11", "cell": {"a": 7.783, "b": 8.298, "gamma": 90.0}, "columns": ["element", "x", "y", "height_Å", "moment_within_its_sphere_μB"], "atoms": [["Ni", 0.0, 0.0, 0.0, 1.71], ["Ni", 0.5, 0.5, 0.0, -1.71], ["H", 0.5377, 0.6582, -1.96, 0.0], ["H", 0.9623, 0.1582, -1.96, 0.0], ["H", 0.148, 0.3623, -1.958, 0.0], ["H", 0.352, 0.8623, -1.958, 0.0], ["H", 0.184, 0.7243, -1.651, 0.0], ["H", 0.316, 0.2243, -1.651, 0.0], ["H", 0.684, 0.7757, 1.651, 0.0], ["H", 0.816, 0.2757, 1.651, 0.0], ["H", 0.6481, 0.1377, 1.958, 0.0], ["H", 0.852, 0.6377, 1.958, 0.0], ["H", 0.0377, 0.8418, 1.96, 0.0], ["H", 0.4623, 0.3418, 1.96, 0.0], ["C", 0.184, 0.2549, -1.393, 0.0], ["C", 0.3161, 0.7549, -1.393, 0.0], ["C", 0.6761, 0.2079, -0.098, 0.0], ["C", 0.8239, 0.7079, -0.098, 0.0], ["C", 0.1761, 0.2921, 0.098, 0.0], ["C", 0.3239, 0.7921, 0.098, 0.0], ["C", 0.6839, 0.2451, 1.393, 0.0], ["C", 0.8161, 0.7451, 1.393, 0.0], ["O", 0.0771, 0.1204, -1.751, 0.02], ["O", 0.4229, 0.6204, -1.751, -0.02], ["O", 0.58, 0.2921, -0.824, -0.03], ["O", 0.92, 0.7921, -0.824, 0.03], ["O", 0.7337, 0.5934, -0.533, -0.02], ["O", 0.7663, 0.0934, -0.533, 0.02], ["O", 0.2337, 0.9066, 0.533, 0.02], ["O", 0.2663, 0.4066, 0.533, -0.02], ["O", 0.08, 0.2079, 0.824, 0.03], ["O", 0.42, 0.7079, 0.824, -0.03], ["O", 0.5771, 0.3796, 1.751, -0.02], ["O", 0.9229, 0.8796, 1.751, 0.02]], "relaxed_in": "r²SCAN+U+rVV10 (U = 2.4 eV on Ni)"}, "bulk_crystal": {"cell": {"a": 4.978, "b": 6.894, "c": 8.951, "beta": 108.45}, "sites": [["Ni", "2a", 0, 0, 0], ["H", "4e", 0.2088, 0, 0.4163], ["H", "4e", 0.3472, 0.1851, 0.3234], ["H", "4e", 0.4695, 0.198, 0.0668], ["C", "4e", 0.0985, 0.7026, 0.2162], ["C", "4e", 0.1988, 0.1548, 0.3879], ["O", "4e", 0.1984, 0.617, 0.3473], ["O", "4e", 0.239, 0.6739, 0.6691], ["O", "4e", 0.265, 0.2332, 0.0289]], "relaxed_in": "r²SCAN+U+rVV10 (U = 2.4 eV on Ni)", "starting_structure": "a measured one from the Crystallography Open Database"}}, "values": {"exfoliation_energy_meV_per_Å2": null, "layer_band_gap_eV": null, "layer_spacing_in_the_crystal_Å": 4.72, "shortest_contact_between_layers_Å": 1.68}, "ground_state": {"method": "r²SCAN+U+rVV10", "program": "dft", "energy_above_hull_meV_per_atom": 146, "magnetic_order": "antiferromagnetic"}, "notes_on_the_results": {"notes": ["The state of the free layer is in doubt, since its cell was still changing at our limit on its steps. So the relaxed layer's figures are unreliable, and none is given as a value. Its structure is given as its runs left it.", "The layer changes its shape when it's freed, with atoms moving by up to 2.2 Å.", "The layer's gap comes out indirect, with its valence top at X and its conduction bottom at Γ, but by under 0.1 eV, too little for the method to settle.", "In HSE06, by the DFT code, at the same positions and without spin–orbit coupling, the layer's gap is 5.61 eV. The crystal's gap in HSE06 is 5.76 eV."]}, "run_times": {"this_property": ["r²SCAN+U+rVV10 single point, 18 runs (34 atoms, spin-polarised): from 15 s (9 k-points, cell with vacuum) to 26 s (72 k-points) on 16 vCPUs (AMD EPYC), summing to 6.2 min.", "r²SCAN+U+rVV10 relaxation in a fixed cell, 17 runs (34 atoms, spin-polarised): from 36 s (12 k-points, cell with vacuum, 7 steps) to 65 s (12 k-points, cell with vacuum, 13 steps) on 16 vCPUs (AMD EPYC), summing to 13 min.", "r²SCAN+U+rVV10 single point with band energies, 2 runs (34 atoms, 9 k-points, spin-polarised, cell with vacuum): 39 s (bands at 32 k-points) and 57 s (bands at 75 k-points) on 16 vCPUs (AMD EPYC).", "HSE06 single point with band energies (34 atoms, 4 k-points, bands at 4 k-points, spin-polarised, cell with vacuum): 79 s on 32 vCPUs (AMD EPYC).", "HSE06 single point with band energies (34 atoms, 24 k-points, bands at 2 k-points, spin-polarised): 1.9 min on 16 vCPUs (Intel Xeon).", "Together these used 6.8 vCPU-hours."]}}